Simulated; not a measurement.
{"formula": "AgPuS2", "space_group": "P2_1/m", "property": "magnetic ground state among collinear orders", "method": {"name": "r²SCAN", "program": "dft", "known_error": "On compounds of Ce, Yb and the actinides in our tests, it told rightly whether a magnet has a net moment or is an antiferromagnet in 29 of 41, and gave moments to 30 of 43 that have no magnetic order."}, "notes": ["The moments are spins alone, and a site's is that within a sphere whose radius is about 0.4 of its atom's shortest bond.", "A label such as S1 counts that element's sites, in the structure's order.", "The values with spin–orbit coupling rest on a further run, with no atom moved and the spins started along c. All the others leave it out. A small change in an actinide's spin doesn't show that the coupling matters little.", "A partly filled 5f shell has several states in r²SCAN, and a calculation can end in one that is up to 0.1 eV per atom above the lowest, with another gap and another ranking of the magnetic orders.", "The moments on plutonium are the spins alone, without the orbital moment, which opposes the spin and is usually as large or larger. The real moments on plutonium, and their order, may be quite different, or they may vanish. With five 5f electrons plutonium's real moment is about 1 μB at most, and with six it is zero, so a larger spin here doesn't mean a larger real moment.", "r²SCAN puts the filled 5f levels of plutonium too high and the empty ones too low, so the real gap may be much wider than r²SCAN's.", "With spin–orbit coupling a gap in r²SCAN is usually too narrow, so it needn't be nearer the real one than the gap without."], "caution": "Some of these results are doubtful; see the notes after them.", "values": {"magnetic_order": "antiferromagnetic", "kind_of_order_is_decided_in_this_method": true, "net_moment_μB_per_formula_unit": 0.0, "site_moments_μB": {"Pu": [4.72, -4.72], "S1": [0.03, -0.03]}, "with_spin_orbit": {"sizes_of_spin_moments_μB": {"Pu": 4.54}}, "without_it_on_the_same_k_points": {"sizes_of_spin_moments_μB": {"Pu": 4.72}}, "list_of_orders": [{"order": "the ground state's order (spins opposed in all of the Pu–Pu pairs at 4.06 Å, all at 4.27 Å and none at 6.58 Å)", "energy_meV_per_magnetic_atom": -3.1}, {"order": "spins opposed in all of the Pu–Pu pairs at 4.06 Å, all at 4.27 Å and all at 6.58 Å", "energy_meV_per_magnetic_atom": -2.5}, {"order": "parallel spins", "energy_meV_per_magnetic_atom": 0}, {"order": "spins opposed in none of the Pu–Pu pairs at 4.06 Å, none at 4.27 Å and all at 6.58 Å", "energy_meV_per_magnetic_atom": 0.6}]}, "structure": {"cell": {"a": 6.57, "b": 4.145, "c": 7.286, "beta": 92.83}, "sites": [["Ag", "2e", 0.0931, 0.25, 0.3655], ["Pu", "2e", 0.4934, 0.25, 0.7579], ["S", "2e", 0.2835, 0.25, 0.0784], ["S", "2e", 0.7221, 0.25, 0.4356]], "relaxed_in": "r²SCAN", "starting_structure": "a calculated one from the Alexandria database"}, "ground_state": {"method": "r²SCAN", "program": "dft", "energy_above_hull_meV_per_atom": 34}, "notes_on_the_results": {"notes": ["By their coarse meshes of k-points, the list's energies can be several meV off.", "Spins are opposed in all of the Pu–Pu pairs at 4.09 Å and in none at 4.15 Å. The spins form alternating (001) layers, 3.5 to 3.8 Å apart.", "This is the lowest state found from 13 collinear starts. The list's distances and energies, per Pu, are from rougher runs with fewer k-points, on the structure relaxed from parallel spins. With the two compared states relaxed and with the full k-points, this state lies 12.1 meV per Pu below parallel spins. The list leaves out further states, from +1.3 up."]}}